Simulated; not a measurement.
{"material": "amorphous Al₀.₇Sc₀.₃O₁.₅ on monolayer MoTe₂", "family": "amorphous insulators on monolayer channels", "design": {"channel": "MoTe2", "host": "Al", "guest": "Sc", "share": 0.3, "nitrogen": 0}, "what": "one periodic stack of amorphous Al₀.₇Sc₀.₃O₁.₅ and monolayer MoTe₂, with two interfaces", "formula": "Al45Mo12Sc19H8O100Te24", "method": "A stack is periodic, with one perfect trigonal prismatic sheet of 12 formula units between the two faces of a film of the insulator. The film was melted and quenched alone by the learned potential PET-MAD, with every mass set to 25 u, and four hydrogens on each face, which extra anions balance (two H₂O in an oxide). Restraints kept it within 21 Å, the anions apart, and each hydrogen on an anion near its face. That potential, with D3's dispersion, laid the sheet on the film and set the stack's height. Then r²SCAN+rVV10 relaxed its atoms for up to about eight steps at Γ, and r²SCAN at one other k-point lined up the sheet and the film's middle by the potentials at their atoms. The insulator's edges are medians over 6 cells of the glass alone, which PET-MAD quenched and r²SCAN relaxed. They are from PBE0 with 1/ε∞ of exact exchange, in one snapshot of PET-MAD's zero-point and 300 K vibrations. The sheet is cut from the 2H crystal, as r²SCAN+rVV10 relaxes that. Its edges are the free sheet's in HSE06, each moved as spin–orbit coupling moves r²SCAN's. The code is our DFT code, but for the crystal, the spin–orbit shifts and the glass's ε∞, which are VASP's.", "check_against_measurements": {"summary": "This method failed its check, against 20 barriers for holes by photoemission on MoS₂ and WS₂ of one or more layers. A change of insulator was 1.31 eV off (root mean square), where 0.5 was allowed and predicting no change gives 1.28. The values were 1.0 eV off, and the worst, one each of TiO₂ and ZnO, 2.5 eV. Three changes of channel on silica were 0.95 eV off, against 0.57. Six conduction edges by internal photoemission were from 0.4 eV too low to 1.4 eV too high. These figures are from before hydrogen was tethered to the anions in the melt. The channel's gap, which the barrier for electrons subtracts, is unchecked, as are the density, the permittivity and the bonds.", "properties": {}}, "caveats": ["The barriers rest on the dipoles of the film's faces, which the potential and the assumed amount of hydrogen set, and the standard errors leave that out. The potential feels no long-range field, and nothing keeps a film unpolarised. So a stack's barriers are for the film's middle, between faces whose own can differ by 2 eV. An insulator that is grown on a sheet may meet it quite differently, and its screening of the sheet's gap isn't included.", "A stack has a gap if r²SCAN gives it over 0.3 eV at its one k-point. The others are averaged in, and the mean is unsound if they are the majority.", "By our own rule, a cell is partly crystallised if its cations' strongest Bragg peak is over half a perfect crystal's. Glassy ones have 0.15 to 0.4 of it, and some lie between.", "The hybrid's gaps of these glasses can miss those of real films by about 2 eV either way. Silica's is 9.9 eV against a measured 8.9 (Afanas'ev and Stesmans, 2000).", "The quick quench leaves defects in some films, such as molecules of water, or silicon with under four anions."], "this_stack": {"electron_barrier_ev": 1.477, "hole_barrier_ev": 3.93, "r2scan_gap_at_one_k_point_ev": 1.502}, "mean_of_all_stacks": {"electron_barrier_ev": 1.855, "hole_barrier_ev": 3.55, "percent_with_a_gap": 100.0}, "partly_crystallised": false, "strongest_bragg_peak_of_the_cations": 0.168, "closest_pair_across_without_hydrogen": {"atoms": "Te–O", "angstrom": 2.89}, "hydrogens_on_no_anion": 0, "quench_ps": 14.1, "structure_from_learned_potential": {"lattice_angstrom": [[12.271, 0.0, 0.0], [-6.135, 10.627, 0.0], [0.0, 0.0, 25.259]], "sites_fractional": [["Mo", 0.1718, 0.6559, 0.0587], ["Te", 0.8385, 0.3218, 0.9886], ["Te", 0.8392, 0.3232, 0.1295], ["Mo", 0.3388, 0.9889, 0.0598], ["Te", 0.0048, 0.6568, 0.9883], ["Te", 0.006, 0.6555, 0.131], ["Mo", 0.1712, 0.1562, 0.0603], ["Te", 0.84, 0.8233, 0.9882], ["Te", 0.8376, 0.8226, 0.1312], ["Mo", 0.3404, 0.4895, 0.0586], ["Te", 0.0061, 0.1558, 0.988], ["Te", 0.0044, 0.1562, 0.1312], ["Mo", 0.504, 0.821, 0.0578], ["Te", 0.1723, 0.4885, 0.9878], ["Te", 0.1748, 0.4898, 0.1291], ["Mo", 0.5057, 0.3217, 0.0599], ["Te", 0.1693, 0.9871, 0.9903], ["Te", 0.1721, 0.9894, 0.1312], ["Mo", 0.6725, 0.6572, 0.0589], ["Te", 0.3392, 0.3212, 0.9889], ["Te", 0.3392, 0.3233, 0.1306], ["Mo", 0.8394, 0.9894, 0.0594], ["Te", 0.5057, 0.655, 0.9868], ["Te", 0.5056, 0.6566, 0.1296], ["Mo", 0.6727, 0.1547, 0.0604], ["Te", 0.3372, 0.823, 0.9869], ["Te", 0.339, 0.8215, 0.1298], ["Mo", 0.8393, 0.4904, 0.0593], ["Te", 0.5077, 0.1553, 0.9899], ["Te", 0.5059, 0.155, 0.1313], ["Mo", 0.0037, 0.8214, 0.0608], ["Te", 0.6713, 0.4884, 0.9883], ["Te", 0.6717, 0.4905, 0.13], ["Mo", 0.0064, 0.3224, 0.0592], ["Te", 0.6726, 0.9895, 0.9882], ["Te", 0.6698, 0.9852, 0.1296], ["O", 0.3461, 0.1251, 0.9021], ["Al", 0.74, 0.5576, 0.7652], ["Al", 0.4582, 0.583, 0.4566], ["Al", 0.8234, 0.0354, 0.8167], ["O", 0.7301, 0.8827, 0.5486], ["Al", 0.0414, 0.0754, 0.5375], ["O", 0.149, 0.9691, 0.83], ["O", 0.9305, 0.8613, 0.7384], ["Al", 0.4826, 0.4045, 0.3804], ["Sc", 0.8636, 0.2282, 0.5401], ["O", 0.2492, 0.2733, 0.68], ["O", 0.2218, 0.607, 0.7475], ["Al", 0.0311, 0.555, 0.3732], ["Sc", 0.7999, 0.5194, 0.5397], ["O", 0.7152, 0.6791, 0.795], ["Al", 0.3094, 0.3465, 0.6169], ["O", 0.5725, 0.6657, 0.6143], ["O", 0.6309, 0.2517, 0.6259], ["Al", 0.5058, 0.2903, 0.7749], ["O", 0.144, 0.5287, 0.3365], ["Sc", 0.5667, 0.0958, 0.6721], ["O", 0.2161, 0.1309, 0.4307], ["O", 0.2549, 0.6874, 0.5412], ["Sc", 0.6676, 0.8566, 0.6229], ["O", 0.7651, 0.5078, 0.6248], ["Al", 0.1892, 0.8681, 0.4043], ["Sc", 0.6305, 0.3139, 0.4654], ["Al", 0.0805, 0.0661, 0.8377], ["Al", 0.1261, 0.6515, 0.4981], ["O", 0.5097, 0.6388, 0.5192], ["Al", 0.4906, 0.6146, 0.677], ["O", 0.3617, 0.9246, 0.8329], ["O", 0.7647, 0.2558, 0.7071], ["O", 0.9716, 0.285, 0.2961], ["Al", 0.8192, 0.8203, 0.5197], ["O", 0.7313, 0.9128, 0.7725], ["O", 0.92, 0.0978, 0.5118], ["O", 0.0255, 0.4652, 0.2354], ["O", 0.5034, 0.839, 0.5723], ["Sc", 0.7642, 0.2445, 0.7851], ["Sc", 0.8315, 0.3001, 0.2591], ["O", 0.431, 0.8329, 0.7451], ["Al", 0.7565, 0.7893, 0.7325], ["Al", 0.4501, 0.0014, 0.7744], ["O", 0.4518, 0.4559, 0.6516], ["O", 0.6469, 0.4601, 0.3617], ["O", 0.9674, 0.0643, 0.6818], ["Sc", 0.015, 0.8073, 0.7878], ["Sc", 0.8306, 0.3808, 0.6462], ["O", 0.8389, 0.132, 0.3761], ["Sc", 0.3432, 0.2183, 0.5038], ["O", 0.3935, 0.0128, 0.7108], ["O", 0.7553, 0.4289, 0.2524], ["O", 0.2736, 0.4427, 0.5792], ["Al", 0.3141, 0.0372, 0.8457], ["Al", 0.5678, 0.8343, 0.3961], ["O", 0.845, 0.2239, 0.4596], ["O", 0.3499, 0.4289, 0.3671], ["Sc", 0.2823, 0.7406, 0.8158], ["O", 0.1027, 0.1635, 0.3425], ["O", 0.3697, 0.2476, 0.3365], ["O", 0.5843, 0.4546, 0.5531], ["O", 0.7769, 0.6868, 0.5632], ["O", 0.8868, 0.2618, 0.6191], ["O", 0.6683, 0.9977, 0.6721], ["Al", 0.5928, 0.1685, 0.5625], ["Al", 0.8027, 0.6737, 0.641], ["Sc", 0.5616, 0.3721, 0.6252], ["Al", 0.6041, 0.906, 0.7352], ["O", 0.0877, 0.9154, 0.3742], ["O", 0.99, 0.537, 0.6726], ["O", 0.0836, 0.3308, 0.4045], ["O", 0.0996, 0.6509, 0.8366], ["O", 0.4438, 0.1392, 0.8007], ["O", 0.298, 0.4686, 0.47], ["O", 0.9827, 0.7795, 0.2735], ["Sc", 0.8692, 0.1606, 0.6832], ["Al", 0.0302, 0.3244, 0.773], ["O", 0.3638, 0.2474, 0.5924], ["O", 0.8879, 0.1721, 0.7753], ["O", 0.7223, 0.1373, 0.2292], ["O", 0.6788, 0.9427, 0.4537], ["O", 0.4748, 0.9491, 0.4887], ["Al", 0.72, 0.594, 0.418], ["O", 0.7576, 0.7432, 0.46], ["O", 0.2199, 0.3759, 0.2748], ["O", 0.1771, 0.2262, 0.5253], ["O", 0.3453, 0.0089, 0.404], ["O", 0.053, 0.3004, 0.7072], ["O", 0.1257, 0.1594, 0.7759], ["Al", 0.3086, 0.5438, 0.7818], ["O", 0.4067, 0.5243, 0.7365], ["Al", 0.1125, 0.4267, 0.2816], ["O", 0.508, 0.9258, 0.3754], ["Al", 0.9941, 0.22, 0.3531], ["O", 0.4531, 0.0397, 0.602], ["O", 0.1798, 0.8594, 0.5783], ["O", 0.161, 0.9794, 0.6798], ["O", 0.505, 0.2029, 0.5176], ["Al", 0.9979, 0.3757, 0.4482], ["Al", 0.3459, 0.153, 0.3931], ["O", 0.554, 0.5339, 0.4274], ["O", 0.1098, 0.7262, 0.3702], ["Al", 0.8398, 0.0717, 0.4447], ["O", 0.9116, 0.565, 0.3338], ["Sc", 0.0695, 0.6883, 0.6182], ["O", 0.1553, 0.7944, 0.7547], ["O", 0.745, 0.2912, 0.328], ["Al", 0.1895, 0.3754, 0.5191], ["Al", 0.2406, 0.2867, 0.8162], ["O", 0.1858, 0.3925, 0.8024], ["Al", 0.9874, 0.9252, 0.6648], ["O", 0.7177, 0.6216, 0.7044], ["O", 0.4964, 0.31, 0.706], ["O", 0.901, 0.6206, 0.7739], ["O", 0.1889, 0.2006, 0.8731], ["O", 0.6786, 0.0879, 0.5504], ["Al", 0.6061, 0.6048, 0.5574], ["O", 0.6, 0.7651, 0.7059], ["O", 0.1096, 0.5569, 0.4417], ["Al", 0.6154, 0.9364, 0.5189], ["O", 0.2407, 0.7804, 0.6617], ["O", 0.6802, 0.8155, 0.3641], ["O", 0.3725, 0.6501, 0.6541], ["Al", 0.0797, 0.0491, 0.3924], ["O", 0.4588, 0.2848, 0.4314], ["O", 0.6231, 0.1766, 0.4197], ["Al", 0.1021, 0.1861, 0.7094], ["O", 0.7556, 0.5065, 0.4634], ["O", 0.8434, 0.7172, 0.3766], ["Al", 0.2337, 0.8975, 0.7016], ["O", 0.9233, 0.9912, 0.4154], ["O", 0.7527, 0.3336, 0.5364], ["O", 0.1554, 0.8073, 0.4719], ["Sc", 0.2484, 0.0543, 0.6077], ["Al", 0.4946, 0.0151, 0.4231], ["Sc", 0.3833, 0.6457, 0.5727], ["O", 0.6646, 0.3983, 0.7872], ["O", 0.4339, 0.6817, 0.4147], ["Al", 0.3182, 0.7188, 0.6982], ["Al", 0.9779, 0.7382, 0.3395], ["Al", 0.7789, 0.2391, 0.3899], ["Al", 0.2569, 0.2997, 0.3233], ["Al", 0.1206, 0.8912, 0.5201], ["O", 0.9238, 0.9997, 0.8493], ["O", 0.9054, 0.4035, 0.4016], ["O", 0.8094, 0.8309, 0.6538], ["O", 0.6084, 0.0584, 0.7605], ["Sc", 0.0297, 0.5764, 0.7512], ["O", 0.7491, 0.1102, 0.8519], ["Al", 0.8053, 0.8321, 0.3989], ["O", 0.0461, 0.3739, 0.5152], ["O", 0.3621, 0.6466, 0.8342], ["O", 0.0712, 0.0306, 0.6007], ["O", 0.9485, 0.404, 0.7867], ["O", 0.2461, 0.0454, 0.5247], ["Sc", 0.2531, 0.5137, 0.395], ["Sc", 0.3661, 0.8871, 0.5534], ["O", 0.9957, 0.6113, 0.5427], ["Al", 0.7565, 0.4417, 0.3236], ["Al", 0.3937, 0.3751, 0.7159], ["O", 0.9693, 0.7626, 0.6432], ["O", 0.386, 0.3317, 0.787], ["O", 0.9875, 0.9112, 0.5128], ["H", 0.0119, 0.8655, 0.2644], ["H", 0.6732, 0.0668, 0.2522], ["H", 0.0422, 0.5504, 0.2327], ["H", 0.7956, 0.5075, 0.2335], ["H", 0.0563, 0.5844, 0.862], ["H", 0.294, 0.1651, 0.9007], ["H", 0.7024, 0.0799, 0.8844], ["H", 0.6923, 0.6945, 0.8293]]}, "structure_after_r2scan": {"lattice_angstrom": [[12.271, 0.0, 0.0], [-6.135, 10.627, 0.0], [0.0, 0.0, 25.259]], "sites_fractional": [["Mo", 0.1756, 0.644, 0.0563], ["Te", 0.8435, 0.31, 0.9867], ["Te", 0.8433, 0.3113, 0.1273], ["Mo", 0.3451, 0.9785, 0.0567], ["Te", 0.0091, 0.6442, 0.9853], ["Te", 0.0103, 0.6439, 0.1285], ["Mo", 0.1754, 0.1453, 0.0573], ["Te", 0.8441, 0.8115, 0.9854], ["Te", 0.8422, 0.8105, 0.1287], ["Mo", 0.3469, 0.4803, 0.0568], ["Te", 0.0103, 0.1449, 0.9855], ["Te", 0.0099, 0.1441, 0.1294], ["Mo", 0.5083, 0.8076, 0.0557], ["Te", 0.1771, 0.4767, 0.9857], ["Te", 0.1801, 0.479, 0.1273], ["Mo", 0.5104, 0.3079, 0.0571], ["Te", 0.1735, 0.9753, 0.9875], ["Te", 0.1765, 0.9774, 0.1279], ["Mo", 0.6758, 0.6463, 0.0563], ["Te", 0.3453, 0.3127, 0.9874], ["Te", 0.3446, 0.3115, 0.1283], ["Mo", 0.8454, 0.9782, 0.0571], ["Te", 0.5102, 0.6439, 0.9839], ["Te", 0.5107, 0.6454, 0.1285], ["Mo", 0.6762, 0.1425, 0.0583], ["Te", 0.342, 0.8107, 0.9848], ["Te", 0.3433, 0.8101, 0.1274], ["Mo", 0.8448, 0.4792, 0.0568], ["Te", 0.5138, 0.1434, 0.9861], ["Te", 0.5101, 0.1427, 0.1295], ["Mo", 0.0072, 0.8078, 0.0577], ["Te", 0.6762, 0.4771, 0.9859], ["Te", 0.6763, 0.4792, 0.1267], ["Mo", 0.0112, 0.31, 0.0575], ["Te", 0.6772, 0.9772, 0.9865], ["Te", 0.6749, 0.9732, 0.1278], ["O", 0.3537, 0.1364, 0.9006], ["Al", 0.7398, 0.5622, 0.7659], ["Al", 0.4563, 0.5848, 0.4562], ["Al", 0.8237, 0.0361, 0.8171], ["O", 0.7283, 0.8843, 0.549], ["Al", 0.0416, 0.0777, 0.538], ["O", 0.152, 0.9743, 0.8301], ["O", 0.9302, 0.8635, 0.7382], ["Al", 0.4816, 0.4063, 0.3807], ["Sc", 0.8633, 0.2298, 0.5411], ["O", 0.2486, 0.2766, 0.6806], ["O", 0.2212, 0.6112, 0.7486], ["Al", 0.0272, 0.5561, 0.3733], ["Sc", 0.7988, 0.5218, 0.5404], ["O", 0.7139, 0.6835, 0.7948], ["Al", 0.309, 0.3496, 0.6175], ["O", 0.5696, 0.6672, 0.614], ["O", 0.6305, 0.2552, 0.6268], ["Al", 0.5067, 0.2951, 0.7758], ["O", 0.1399, 0.5303, 0.3369], ["Sc", 0.565, 0.0983, 0.6725], ["O", 0.2157, 0.1342, 0.4315], ["O", 0.2531, 0.6898, 0.5423], ["Sc", 0.6652, 0.8585, 0.6231], ["O", 0.7641, 0.5107, 0.6252], ["Al", 0.1869, 0.8701, 0.405], ["Sc", 0.6294, 0.3165, 0.4655], ["Al", 0.0815, 0.0695, 0.8383], ["Al", 0.125, 0.6535, 0.4986], ["O", 0.5084, 0.6415, 0.5188], ["Al", 0.4885, 0.6172, 0.6772], ["O", 0.3622, 0.929, 0.8326], ["O", 0.7637, 0.2578, 0.7085], ["O", 0.9688, 0.2868, 0.2969], ["Al", 0.8184, 0.823, 0.5201], ["O", 0.7329, 0.9173, 0.771], ["O", 0.9193, 0.0995, 0.5127], ["O", 0.021, 0.4636, 0.235], ["O", 0.5026, 0.8416, 0.5728], ["Sc", 0.7641, 0.2459, 0.7871], ["Sc", 0.8278, 0.2977, 0.2578], ["O", 0.4315, 0.837, 0.7447], ["Al", 0.7562, 0.7924, 0.7325], ["Al", 0.4511, 0.0045, 0.7747], ["O", 0.4509, 0.4591, 0.6524], ["O", 0.6457, 0.4609, 0.3622], ["O", 0.9669, 0.0676, 0.6826], ["Sc", 0.0138, 0.8126, 0.7896], ["Sc", 0.8301, 0.3833, 0.6481], ["O", 0.8381, 0.1341, 0.3772], ["Sc", 0.343, 0.2212, 0.5045], ["O", 0.3923, 0.0155, 0.7112], ["O", 0.7486, 0.4238, 0.2527], ["O", 0.2742, 0.446, 0.5793], ["Al", 0.3172, 0.0433, 0.8457], ["Al", 0.5664, 0.8367, 0.3967], ["O", 0.8445, 0.2263, 0.4607], ["O", 0.3491, 0.4312, 0.3686], ["Sc", 0.2807, 0.7438, 0.8185], ["O", 0.1016, 0.1657, 0.3437], ["O", 0.3688, 0.2508, 0.3375], ["O", 0.5829, 0.457, 0.5537], ["O", 0.7754, 0.6891, 0.5638], ["O", 0.8851, 0.2642, 0.6202], ["O", 0.6673, 0.0002, 0.6719], ["Al", 0.5944, 0.1736, 0.5629], ["Al", 0.8027, 0.6773, 0.6411], ["Sc", 0.5616, 0.3761, 0.6262], ["Al", 0.6037, 0.909, 0.7352], ["O", 0.0867, 0.9182, 0.3754], ["O", 0.9878, 0.541, 0.674], ["O", 0.0817, 0.333, 0.4049], ["O", 0.0975, 0.6528, 0.8377], ["O", 0.4471, 0.1436, 0.8002], ["O", 0.2962, 0.4714, 0.4702], ["O", 0.9863, 0.7822, 0.2743], ["Sc", 0.8677, 0.163, 0.6847], ["Al", 0.0302, 0.3283, 0.774], ["O", 0.3637, 0.2505, 0.593], ["O", 0.8884, 0.1753, 0.7765], ["O", 0.7225, 0.1325, 0.2306], ["O", 0.6776, 0.9456, 0.4545], ["O", 0.4733, 0.9515, 0.4892], ["Al", 0.7186, 0.5955, 0.4179], ["O", 0.757, 0.7451, 0.4606], ["O", 0.2177, 0.3799, 0.2776], ["O", 0.1763, 0.2294, 0.5264], ["O", 0.3435, 0.0109, 0.4047], ["O", 0.0511, 0.3031, 0.7082], ["O", 0.1262, 0.1638, 0.7765], ["Al", 0.3084, 0.5479, 0.7825], ["O", 0.4052, 0.5276, 0.7368], ["Al", 0.1084, 0.4288, 0.2814], ["O", 0.5062, 0.9274, 0.376], ["Al", 0.993, 0.2222, 0.3533], ["O", 0.454, 0.0429, 0.6025], ["O", 0.181, 0.863, 0.5792], ["O", 0.1599, 0.9824, 0.6806], ["O", 0.5039, 0.2052, 0.5182], ["Al", 0.9966, 0.378, 0.4489], ["Al", 0.3447, 0.1552, 0.3935], ["O", 0.5528, 0.5358, 0.4276], ["O", 0.1058, 0.727, 0.372], ["Al", 0.8389, 0.0743, 0.4454], ["O", 0.9079, 0.5658, 0.3345], ["Sc", 0.0695, 0.6906, 0.6191], ["O", 0.1527, 0.7968, 0.756], ["O", 0.7447, 0.2922, 0.3284], ["Al", 0.189, 0.3785, 0.5194], ["Al", 0.2406, 0.2908, 0.8173], ["O", 0.1856, 0.3966, 0.8029], ["Al", 0.9868, 0.9284, 0.6655], ["O", 0.7188, 0.6255, 0.7044], ["O", 0.497, 0.315, 0.7067], ["O", 0.9007, 0.6259, 0.7754], ["O", 0.1871, 0.2039, 0.8737], ["O", 0.678, 0.0906, 0.551], ["Al", 0.6046, 0.6075, 0.5571], ["O", 0.599, 0.7674, 0.7056], ["O", 0.1084, 0.5588, 0.4424], ["Al", 0.614, 0.9391, 0.5194], ["O", 0.2383, 0.783, 0.6631], ["O", 0.6783, 0.8168, 0.3654], ["O", 0.3712, 0.6537, 0.6544], ["Al", 0.0788, 0.0516, 0.3935], ["O", 0.4578, 0.2871, 0.4321], ["O", 0.622, 0.1782, 0.4205], ["Al", 0.1016, 0.1897, 0.7102], ["O", 0.7538, 0.509, 0.4642], ["O", 0.8415, 0.719, 0.3769], ["Al", 0.2319, 0.9002, 0.7031], ["O", 0.9221, 0.9933, 0.4164], ["O", 0.7499, 0.3348, 0.5369], ["O", 0.1555, 0.81, 0.473], ["Sc", 0.247, 0.0575, 0.6088], ["Al", 0.4929, 0.0172, 0.4235], ["Sc", 0.3826, 0.6478, 0.5729], ["O", 0.6658, 0.4031, 0.7874], ["O", 0.4313, 0.6841, 0.415], ["Al", 0.3169, 0.7217, 0.6991], ["Al", 0.9756, 0.7388, 0.3399], ["Al", 0.7778, 0.241, 0.39], ["Al", 0.2556, 0.3021, 0.3244], ["Al", 0.1198, 0.8932, 0.5212], ["O", 0.9234, 0.9959, 0.8475], ["O", 0.9029, 0.4058, 0.4029], ["O", 0.8085, 0.8339, 0.654], ["O", 0.6094, 0.0607, 0.7606], ["Sc", 0.0286, 0.5806, 0.753], ["O", 0.7479, 0.109, 0.852], ["Al", 0.8044, 0.8343, 0.3995], ["O", 0.0456, 0.3768, 0.5158], ["O", 0.3631, 0.6517, 0.8343], ["O", 0.0703, 0.0334, 0.6014], ["O", 0.9462, 0.4058, 0.7868], ["O", 0.2427, 0.0486, 0.5259], ["Sc", 0.2507, 0.5161, 0.3942], ["Sc", 0.3652, 0.8899, 0.5543], ["O", 0.9953, 0.6144, 0.5434], ["Al", 0.7542, 0.4412, 0.3231], ["Al", 0.3931, 0.3784, 0.7167], ["O", 0.9692, 0.766, 0.6429], ["O", 0.3859, 0.3356, 0.7876], ["O", 0.9867, 0.9129, 0.5138], ["H", 0.0244, 0.8683, 0.2636], ["H", 0.6723, 0.0582, 0.2514], ["H", 0.0365, 0.5469, 0.2269], ["H", 0.7752, 0.4951, 0.2296], ["H", 0.0538, 0.591, 0.8648], ["H", 0.2966, 0.1707, 0.9007], ["H", 0.7004, 0.0784, 0.8844], ["H", 0.6885, 0.6981, 0.8288]]}, "definitions": "The barrier for holes is the channel's valence edge less the insulator's, and that for electrons is the insulator's conduction edge less the channel's. By our own rule, the glass's valence edge passes over one filled level for every 20 anions, which in oxides usually puts it 0.2 to 0.7 eV under the highest, and with nitrogen can put it further. Its conduction edge passes over up to as many empty levels that are spread over fewer than ten atoms.", "run_times": ["r²SCAN and HSE06 on the channel in our DFT code, 2 runs (3 to 12 atoms): 17 to 235 s each on 16 vCPUs (AMD EPYC, Intel Xeon).", "melt, quench and vibrations of the glass with PET-MAD, 6 runs (115 atoms): 1,125 to 2,298 s each on 4 vCPUs (AMD EPYC, Intel Xeon).", "r²SCAN relaxation of the glass in our DFT code, 6 runs (115 atoms): 76 to 217 s each on 16 vCPUs (AMD EPYC, Intel Xeon).", "levels of the glass in our DFT code, once with HSE06 and twice with dielectric-dependent PBE0, 6 runs (115 atoms): 185 to 466 s each on 16 vCPUs (AMD EPYC, Intel Xeon).", "melt and quench of the film with PET-MAD, 16 runs (172 atoms): 2,615 to 3,579 s each on 4 vCPUs (AMD EPYC).", "relaxation of the sheet on the film with PET-MAD and D3, 16 runs (208 atoms): 387 to 1,013 s each on 4 vCPUs (AMD EPYC, Intel Xeon).", "r²SCAN+rVV10 relaxation of the stack in our DFT code, 16 runs (208 atoms): 104 to 449 s each on 16 vCPUs (AMD EPYC, Intel Xeon)."]}